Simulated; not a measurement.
{"series": "AlN with 6 X on cation sites and 2 anion vacancies, in a cell of 48 formula units, stress-free", "what_changes": "the element X", "about": "These values are gathered from the members' own records, and the series may have further members that aren't given here. A pair of members is compared in the methods that have both. The methods disagree on it if two put it in opposite orders, each by more than any stated margin, and it's otherwise too close to tell if one is within that margin. Signs are counted likewise. A percentage is null where the mean size is within the margin. Agreement between methods doesn't show that they're right.", "quantities": [{"quantity": "the rock salt phase's energy over the wurtzite phase's, in meV per formula unit", "methods_and_checks": ["DFT, from structures that the learned potential PET-MAD proposed. Each semilocal functional has its own relaxations, and any other method is a single point on those of r²SCAN+rVV10. Rock salt's cations are always quasi-random. The nearest checks against measurements follow, for r²SCAN+rVV10. The dopant's share past which rock salt is lower than wurtzite, against where it first appears in films: 33% off on 4 values (mark 25%). This missed our marks. It's 49% against 35 to 40% in AlScN, 37% against 58% in ZnMgO, and 19% against 30% in AlCrN."], "members": [{"member": "Mg", "r²SCAN+rVV10": 195.3, "r²SCAN": 234.7, "PBEsol": 123.8, "LDA": 106.4, "HSE06": 196.8}, {"member": "Ca", "r²SCAN+rVV10": 295.9, "r²SCAN": 332.9, "PBEsol": 208.5, "LDA": 195.1, "HSE06": 296.4}, {"member": "Zn", "r²SCAN+rVV10": 329.0, "r²SCAN": 371.5, "PBEsol": 250.0, "LDA": 238.1, "HSE06": 333.0}, {"member": "Be", "r²SCAN+rVV10": 325.6, "r²SCAN": 363.7, "PBEsol": 235.7, "LDA": 223.6, "HSE06": 320.7}], "agreement": {"margin": 2.0, "all methods": {"on_each_member's_sign": {"agree": 4, "disagree": 0}, "on_each_pair's_order": {"agree": 6, "disagree": 0}}, "r²SCAN against r²SCAN+rVV10": {"on_each_member's_sign": {"agree": 4, "disagree": 0}, "on_each_pair's_order": {"agree": 6, "disagree": 0}, "mean_difference": 39.2, "mean_absolute_difference_as_percent_of_the_mean_size": 13.7, "mean_absolute_difference_in_changes_between_members_as_percent_of_their_mean_size": 4.1}, "PBEsol against r²SCAN+rVV10": {"on_each_member's_sign": {"agree": 4, "disagree": 0}, "on_each_pair's_order": {"agree": 6, "disagree": 0}, "mean_difference": -82.0, "mean_absolute_difference_as_percent_of_the_mean_size": 28.6, "mean_absolute_difference_in_changes_between_members_as_percent_of_their_mean_size": 14.8}, "LDA against r²SCAN+rVV10": {"on_each_member's_sign": {"agree": 4, "disagree": 0}, "on_each_pair's_order": {"agree": 6, "disagree": 0}, "mean_difference": -95.7, "mean_absolute_difference_as_percent_of_the_mean_size": 33.4, "mean_absolute_difference_in_changes_between_members_as_percent_of_their_mean_size": 11.4}, "HSE06 against r²SCAN+rVV10": {"on_each_member's_sign": {"agree": 4, "disagree": 0}, "on_each_pair's_order": {"agree": 6, "disagree": 0}, "mean_difference": 0.275, "mean_absolute_difference_as_percent_of_the_mean_size": 1.0, "mean_absolute_difference_in_changes_between_members_as_percent_of_their_mean_size": 6.4}}}, {"quantity": "the wurtzite phase's gap, in eV", "methods_and_checks": ["DFT, from structures that the learned potential PET-MAD proposed. Each semilocal functional has its own relaxations, and any other method is a single point on those of r²SCAN+rVV10. The gap counts a defect's level. The nearest checks against measurements follow. The HSE06 gap, against AlScN, AlBN, AlYN and ZnMgO films: 12% off on 13 values (mark 10%); the changes are 39% off; 7 of 8 go the right way. This missed our marks."], "members": [{"member": "Mg", "r²SCAN+rVV10": 1.2, "r²SCAN": 1.28, "PBEsol": 0.85, "LDA": 0.91, "HSE06": 1.85}, {"member": "Ca", "r²SCAN+rVV10": 0.9, "r²SCAN": 0.95, "PBEsol": 0.68, "LDA": 0.65, "HSE06": 1.64}, {"member": "Zn", "r²SCAN+rVV10": 1.31, "r²SCAN": 1.4, "PBEsol": 1.1, "LDA": 1.11, "HSE06": 2.06}, {"member": "Be", "r²SCAN+rVV10": 2.43, "r²SCAN": 2.55, "PBEsol": 2.08, "LDA": 2.09, "HSE06": 3.28}], "agreement": {"margin": 0.03, "all methods": {"on_each_member's_sign": {"agree": 4, "disagree": 0}, "on_each_pair's_order": {"agree": 6, "disagree": 0}}, "r²SCAN against r²SCAN+rVV10": {"on_each_member's_sign": {"agree": 4, "disagree": 0}, "on_each_pair's_order": {"agree": 6, "disagree": 0}, "mean_difference": 0.085, "mean_absolute_difference_as_percent_of_the_mean_size": 5.8, "mean_absolute_difference_in_changes_between_members_as_percent_of_their_mean_size": 4.7}, "PBEsol against r²SCAN+rVV10": {"on_each_member's_sign": {"agree": 4, "disagree": 0}, "on_each_pair's_order": {"agree": 6, "disagree": 0}, "mean_difference": -0.282, "mean_absolute_difference_as_percent_of_the_mean_size": 19.3, "mean_absolute_difference_in_changes_between_members_as_percent_of_their_mean_size": 11.7}, "LDA against r²SCAN+rVV10": {"on_each_member's_sign": {"agree": 4, "disagree": 0}, "on_each_pair's_order": {"agree": 6, "disagree": 0}, "mean_difference": -0.27, "mean_absolute_difference_as_percent_of_the_mean_size": 18.5, "mean_absolute_difference_in_changes_between_members_as_percent_of_their_mean_size": 9.8}, "HSE06 against r²SCAN+rVV10": {"on_each_member's_sign": {"agree": 4, "disagree": 0}, "on_each_pair's_order": {"agree": 6, "disagree": 0}, "mean_difference": 0.747, "mean_absolute_difference_as_percent_of_the_mean_size": 51.2, "mean_absolute_difference_in_changes_between_members_as_percent_of_their_mean_size": 13.0}}}, {"quantity": "the barrier to uniform reversal by the layered hexagonal structure, in meV per formula unit", "methods_and_checks": ["DFT, from structures that the learned potential PET-MAD proposed. Each semilocal functional has its own relaxations, and any other method is a single point on those of r²SCAN+rVV10. A barrier is its top over the starting state, so it leaves out the larger climb from any lower structure on the way. Barriers have no measured values. The nearest checks against measurements follow, for r²SCAN+rVV10. The steepest slope of a uniform reversal's energy against its polarisation, in stress-free cells, against alloy films' coercive fields: 4.0 times as large on 9 values (mark 50%). This missed our marks. In clamped AlScN it's 6 times. Films switch by nuclei and moving walls. That slope's relative changes, against those of coercive fields: the changes are 39% off; 12 of 14 go the right way. This met our marks."], "members": [{"member": "Mg", "r²SCAN+rVV10": 146.8, "r²SCAN": 155.4, "PBEsol": 125.0, "LDA": 122.6, "HSE06": 148.8}, {"member": "Ca", "note": "No value, as the reversed state had 2 of its 24 columns turn back."}, {"member": "Zn", "r²SCAN+rVV10": 204.8, "r²SCAN": 214.6, "PBEsol": 179.2, "LDA": 178.6, "HSE06": 207.5}, {"member": "Be", "note": "No value, as the reversed state had 1 of its 24 columns turn back."}], "agreement": {"margin": 2.0, "all methods": {"on_each_member's_sign": {"agree": 2, "disagree": 0}, "on_each_pair's_order": {"agree": 1, "disagree": 0}}, "r²SCAN against r²SCAN+rVV10": {"on_each_member's_sign": {"agree": 2, "disagree": 0}, "on_each_pair's_order": {"agree": 1, "disagree": 0}, "mean_difference": 9.2, "mean_absolute_difference_as_percent_of_the_mean_size": 5.2, "mean_absolute_difference_in_changes_between_members_as_percent_of_their_mean_size": 2.1}, "PBEsol against r²SCAN+rVV10": {"on_each_member's_sign": {"agree": 2, "disagree": 0}, "on_each_pair's_order": {"agree": 1, "disagree": 0}, "mean_difference": -23.7, "mean_absolute_difference_as_percent_of_the_mean_size": 13.5, "mean_absolute_difference_in_changes_between_members_as_percent_of_their_mean_size": 6.6}, "LDA against r²SCAN+rVV10": {"on_each_member's_sign": {"agree": 2, "disagree": 0}, "on_each_pair's_order": {"agree": 1, "disagree": 0}, "mean_difference": -25.2, "mean_absolute_difference_as_percent_of_the_mean_size": 14.3, "mean_absolute_difference_in_changes_between_members_as_percent_of_their_mean_size": 3.4}, "HSE06 against r²SCAN+rVV10": {"on_each_member's_sign": {"agree": 2, "disagree": 0}, "on_each_pair's_order": {"agree": 1, "disagree": 0}, "mean_difference": 2.35, "mean_absolute_difference_as_percent_of_the_mean_size": 1.3, "mean_absolute_difference_in_changes_between_members_as_percent_of_their_mean_size": 1.2}}}, {"quantity": "the barrier on the lowest free path found, in meV per formula unit", "methods_and_checks": ["DFT, from structures that the learned potential PET-MAD proposed. Each semilocal functional has its own relaxations, and any other method is a single point on those of r²SCAN+rVV10. A barrier is its top over the starting state, so it leaves out the larger climb from any lower structure on the way. On a free path the rows of atoms needn't reverse in step, so its barrier depends on the cell's size. The main method is r²SCAN+rVV10. The other methods have only the saddle that is highest in the main one. Barriers have no measured values. The nearest checks against measurements follow, for r²SCAN+rVV10. The steepest slope of a uniform reversal's energy against its polarisation, in stress-free cells, against alloy films' coercive fields: 4.0 times as large on 9 values (mark 50%). This missed our marks. In clamped AlScN it's 6 times. Films switch by nuclei and moving walls. That slope's relative changes, against those of coercive fields: the changes are 39% off; 12 of 14 go the right way. This met our marks."], "members": [{"member": "Mg", "r²SCAN+rVV10": 72.0, "r²SCAN": 69.6, "PBEsol": 70.5, "LDA": 73.1, "HSE06": 70.3}, {"member": "Ca", "note": "No value, for a reason that its own record gives."}, {"member": "Zn", "r²SCAN+rVV10": 78.5, "r²SCAN": 75.1, "PBEsol": 76.4, "LDA": 79.5, "HSE06": 74.8}, {"member": "Be", "note": "No value, for a reason that its own record gives."}], "agreement": {"margin": 2.0, "all methods": {"on_each_member's_sign": {"agree": 2, "disagree": 0}, "on_each_pair's_order": {"agree": 1, "disagree": 0}}, "r²SCAN against r²SCAN+rVV10": {"on_each_member's_sign": {"agree": 2, "disagree": 0}, "on_each_pair's_order": {"agree": 1, "disagree": 0}, "mean_difference": -2.9, "mean_absolute_difference_as_percent_of_the_mean_size": 3.9, "mean_absolute_difference_in_changes_between_members_as_percent_of_their_mean_size": 15.4}, "PBEsol against r²SCAN+rVV10": {"on_each_member's_sign": {"agree": 2, "disagree": 0}, "on_each_pair's_order": {"agree": 1, "disagree": 0}, "mean_difference": -1.8, "mean_absolute_difference_as_percent_of_the_mean_size": 2.4, "mean_absolute_difference_in_changes_between_members_as_percent_of_their_mean_size": 9.2}, "LDA against r²SCAN+rVV10": {"on_each_member's_sign": {"agree": 2, "disagree": 0}, "on_each_pair's_order": {"agree": 1, "disagree": 0}, "mean_difference": 1.05, "mean_absolute_difference_as_percent_of_the_mean_size": 1.4, "mean_absolute_difference_in_changes_between_members_as_percent_of_their_mean_size": 1.5}, "HSE06 against r²SCAN+rVV10": {"on_each_member's_sign": {"agree": 2, "disagree": 0}, "on_each_pair's_order": {"agree": 1, "disagree": 0}, "mean_difference": -2.7, "mean_absolute_difference_as_percent_of_the_mean_size": 3.6, "mean_absolute_difference_in_changes_between_members_as_percent_of_their_mean_size": 30.8}}}, {"quantity": "the polarisation that reverses by the layered hexagonal structure, in μC/cm²", "methods_and_checks": ["DFT, from structures that the learned potential PET-MAD proposed. Each semilocal functional has its own relaxations, and any other method is a single point on those of r²SCAN+rVV10. The nearest checks against measurements follow, for r²SCAN+rVV10. The polarisation, against the remanent one of AlScN, AlBN, AlYN, AlGdN, GaScN and ZnMgO films: 7% off on 15 values (mark 10%); the changes are 37% off; 6 of 6 go the right way. This met our marks."], "members": [{"member": "Mg", "r²SCAN+rVV10": 120.4, "r²SCAN": 120.4}, {"member": "Ca", "note": "No value, as the reversed state had 2 of its 24 columns turn back."}, {"member": "Zn", "r²SCAN+rVV10": 123.6, "r²SCAN": 123.4, "PBEsol": 122.7, "LDA": 124.8}, {"member": "Be", "note": "No value, as the reversed state had 1 of its 24 columns turn back."}], "agreement": {"margin": 0.3, "all methods": {"on_each_member's_sign": {"agree": 2, "disagree": 0}, "on_each_pair's_order": {"agree": 1, "disagree": 0}}, "r²SCAN against r²SCAN+rVV10": {"on_each_member's_sign": {"agree": 2, "disagree": 0}, "on_each_pair's_order": {"agree": 1, "disagree": 0}, "mean_difference": -0.1, "mean_absolute_difference_as_percent_of_the_mean_size": 0.1, "mean_absolute_difference_in_changes_between_members_as_percent_of_their_mean_size": 6.2}}}]}